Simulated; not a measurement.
{"formula": "Y3AuAl3Ge2", "space_group": "P-62m", "property": "plasma frequency and Fermi velocity", "method": {"name": "r²SCAN", "program": "The DFT code and BoltzTraP2 26.3.1", "known_error": "In our tests on 28 metals, its plasma frequencies missed the measured ones by 13% in the median and were mostly too high, most of all in the magnets Fe and FeSn, at 1.7 and 2.6 times the measured."}, "notes": ["BoltzTraP2 interpolated the bands from 126 irreducible k-points. The sums over the Fermi surface are at 300 K, without spin–orbit coupling. The plasma frequency is Drude's, unscreened. All electrons are taken to have one mean free path λ, which isn't calculated. Correlations that make electrons heavier are left out."], "values": {"plasma_frequency_eV": 3.32, "rms_fermi_velocity_1e5_m_per_s": 4.34, "resistivity_times_mean_free_path_1e-16_ohm_m2": 20.5, "lowest_plasma_frequency_eV": 2.47, "highest_plasma_frequency_eV": 3.68, "resistivity_times_mean_free_path_along_best_axis_1e-16_ohm_m2": 17.3, "resistivity_times_mean_free_path_along_worst_axis_1e-16_ohm_m2": 32.5}, "structure": {"cell": {"a": 7.046, "c": 4.245}, "sites": [["Y", "3f", 0.4143, 0, 0], ["Au", "1a", 0, 0, 0], ["Al", "3g", 0.7646, 0, 0.5], ["Ge", "2d", "1/3", "2/3", 0.5]], "relaxed_in": "r²SCAN", "starting_structure": "a calculated one from the Alexandria database"}, "ground_state": {"method": "r²SCAN", "program": "dft", "energy_above_hull_meV_per_atom": 3, "magnetic_order": "none"}, "notes_on_the_results": {"notes": ["The plasma frequency is 3.68 eV in the ab plane and 2.47 along c, with a root mean square of 3.32. On their own k-mesh, these sums have 0.46 states per eV and atom at the Fermi level.", "The resistivity times λ is 17.3 × 10⁻¹⁶ Ω m² in the ab plane and 32.5 along c, with a harmonic mean of 20.5."]}, "run_times": {"this_property": ["r²SCAN single point with band energies (9 atoms, 324 k-points, bands at 48 k-points): 16 s on 4 vCPUs (AMD EPYC).", "r²SCAN single point with band energies, 2 runs (9 atoms, 324 k-points): 10 s (bands at 126 k-points) and 16 s (bands at 320 k-points) on 16 vCPUs (AMD EPYC).", "BoltzTraP2, band interpolation and Boltzmann transport, 2 runs (9 atoms, 3 bands): 3 s (48 irreducible k-points) and 3 s (126 irreducible k-points) on 4 vCPUs (AMD EPYC).", "Together these used 8.4 vCPU-minutes."]}}